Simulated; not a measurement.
{"formula": "C8H24Cl4N2Pb", "space_group": "Cmc2_1", "property": "electric field gradients and quadrupole couplings", "method": {"name": "r²SCAN+rVV10", "program": "dft", "known_error": "In our tests on 74 crystals, 83 quadrupole couplings of various elements lay typically 10% from the measured ones, and within 25% four times in five, though small ones can be far off."}, "notes": ["The gradients are for atoms at rest. Vzz is the tensor's principal value of largest size. A coupling is the size of eQVzz/h, for the isotope's tabulated quadrupole moment Q (Stone, IAEA, INDC(NDS)-0833, 2021). A site's number counts its element's sites in the structure's order.", "Spin–orbit coupling is left out, which can move the gradients at and beside Pb. In our tests it moved some heavy elements' by next to nothing, and Bi's in Bi₂Se₃ by over half.", "We haven't compared a gradient at Pb with measurement, so the known error doesn't cover it.", "Our tests had no ²H, and no ¹⁴N in a molecule. Where water or a CH₃, NH₃ or NH₄ group turns, a measured coupling is an average, and can be far smaller.", "The remaining notes are on the crystal's structure and ground state.", "Without spin–orbit coupling, the gap in r²SCAN+rVV10 of a halide of Tl or Pb is typically about 10% too narrow.", "With spin–orbit coupling a gap in r²SCAN+rVV10 is usually too narrow, so it needn't be nearer the real one than the gap without."], "caution": "Some of these results are doubtful; see the notes after them.", "structure": {"cell": {"a": 27.25, "b": 7.938, "c": 7.722}, "sites": [["N", "8b", 0.0874, 0.1628, -0.0041], ["H", "8b", 0.0503, 0.1766, 0.0081], ["H", "8b", 0.0959, 0.1826, 0.8664], ["H", "8b", 0.0959, 0.0393, 0.0276], ["H", "8b", 0.1021, 0.259, 0.2428], ["H", "8b", 0.1011, 0.4108, 0.0745], ["H", "8b", 0.1789, 0.1349, 0.1116], ["H", "8b", 0.1786, 0.2958, 0.9549], ["H", "8b", 0.1867, 0.3482, 0.3462], ["H", "8b", 0.1844, 0.511, 0.1923], ["H", "8b", 0.228, 0.0553, 0.7779], ["H", "8b", 0.2378, 0.0958, 0.5557], ["H", "8b", 0.236, 0.2636, 0.7045], ["Pb", "4a", 0, 0.2629, 0.567], ["C", "8b", 0.1135, 0.2848, 0.1099], ["C", "8b", 0.1684, 0.2664, 0.0888], ["C", "8b", 0.1965, 0.3808, 0.2127], ["C", "8b", 0.2516, 0.3662, 0.1867], ["Cl", "4a", 0, 0.0475, 0.2637], ["Cl", "4a", 0, 0.4169, 0.8975], ["Cl", "8b", 0.1058, 0.2255, 0.5939]], "relaxed_in": "r²SCAN+rVV10", "starting_structure": "a measured one from the Crystallography Open Database"}, "values": {"sites": {"N": {"Vzz_1e21_V_per_m2": 1.59, "asymmetry": 0.42, "isotope": "14N", "quadrupole_coupling_size_MHz": 0.785, "highest_NQR_line_MHz": 0.672}, "H1": {"Vzz_1e21_V_per_m2": 3.16, "asymmetry": 0.04, "isotope": "2H", "quadrupole_coupling_size_MHz": 0.219, "highest_NQR_line_MHz": 0.166}, "H2": {"Vzz_1e21_V_per_m2": 2.62, "asymmetry": 0.02, "isotope": "2H", "quadrupole_coupling_size_MHz": 0.181, "highest_NQR_line_MHz": 0.137}, "H3": {"Vzz_1e21_V_per_m2": 2.66, "asymmetry": 0.03, "isotope": "2H", "quadrupole_coupling_size_MHz": 0.184, "highest_NQR_line_MHz": 0.139}, "H4": {"Vzz_1e21_V_per_m2": 2.62, "asymmetry": 0.07, "isotope": "2H", "quadrupole_coupling_size_MHz": 0.181, "highest_NQR_line_MHz": 0.139}, "H5": {"Vzz_1e21_V_per_m2": 2.65, "asymmetry": 0.06, "isotope": "2H", "quadrupole_coupling_size_MHz": 0.183, "highest_NQR_line_MHz": 0.14}, "H6": {"Vzz_1e21_V_per_m2": 2.69, "asymmetry": 0.03, "isotope": "2H", "quadrupole_coupling_size_MHz": 0.186, "highest_NQR_line_MHz": 0.141}, "H7": {"Vzz_1e21_V_per_m2": 2.69, "asymmetry": 0.03, "isotope": "2H", "quadrupole_coupling_size_MHz": 0.186, "highest_NQR_line_MHz": 0.141}, "H8": {"Vzz_1e21_V_per_m2": 2.68, "asymmetry": 0.02, "isotope": "2H", "quadrupole_coupling_size_MHz": 0.185, "highest_NQR_line_MHz": 0.14}, "H9": {"Vzz_1e21_V_per_m2": 2.69, "asymmetry": 0.03, "isotope": "2H", "quadrupole_coupling_size_MHz": 0.186, "highest_NQR_line_MHz": 0.141}, "H10": {"Vzz_1e21_V_per_m2": 2.83, "asymmetry": 0.02, "isotope": "2H", "quadrupole_coupling_size_MHz": 0.195, "highest_NQR_line_MHz": 0.147}, "H11": {"Vzz_1e21_V_per_m2": 2.81, "asymmetry": 0.02, "isotope": "2H", "quadrupole_coupling_size_MHz": 0.194, "highest_NQR_line_MHz": 0.146}, "H12": {"Vzz_1e21_V_per_m2": 2.81, "asymmetry": 0.02, "isotope": "2H", "quadrupole_coupling_size_MHz": 0.195, "highest_NQR_line_MHz": 0.147}, "Pb": {"Vzz_1e21_V_per_m2": -3.82, "asymmetry": 0.35}, "C1": {"Vzz_1e21_V_per_m2": 4.07, "asymmetry": 0.18}, "C2": {"Vzz_1e21_V_per_m2": 0.6, "asymmetry": 0.69}, "C3": {"Vzz_1e21_V_per_m2": -0.68, "asymmetry": 0.87}, "C4": {"Vzz_1e21_V_per_m2": 0.39, "asymmetry": 0.31}, "Cl1": {"Vzz_1e21_V_per_m2": 7.41, "asymmetry": 0.32, "Vzz_axis": "towards a neighbouring Pb", "isotope": "35Cl", "quadrupole_coupling_size_MHz": 14.6, "highest_NQR_line_MHz": 7.45}, "Cl2": {"Vzz_1e21_V_per_m2": 7.46, "asymmetry": 0.4, "Vzz_axis": "at 73° to the line to its nearest atom, an H", "isotope": "35Cl", "quadrupole_coupling_size_MHz": 14.7, "highest_NQR_line_MHz": 7.57}, "Cl3": {"Vzz_1e21_V_per_m2": 3.17, "asymmetry": 0.24, "Vzz_axis": "at 87° to the line to its nearest atom, an H", "isotope": "35Cl", "quadrupole_coupling_size_MHz": 6.26, "highest_NQR_line_MHz": 3.16}}}, "ground_state": {"method": "r²SCAN+rVV10", "program": "dft", "energy_above_hull_meV_per_atom": 46, "magnetic_order": "none"}, "notes_on_the_results": {"notes": ["By Löwdin's projections, Cl1's p orbital along the axis of Vzz holds 1.74 electrons, and the two across it 1.93 each on average; Cl2's p orbital along the axis of Vzz holds 1.73 electrons, and the two across it 1.91 each on average; Cl3's p orbital along the axis of Vzz holds 1.82 electrons, and the two across it 1.89 each on average. These counts move charge from anions to cations, so they compare only between sites with like neighbours, and to about 0.03 electron. In our tests an imbalance of under 0.2 electron followed the gradient poorly.", "Where the asymmetry is near 1, Vzz's sign and axis say little."]}, "run_times": {"this_property": ["r²SCAN+rVV10 single point with electric field gradients (78 atoms, 48 k-points): 32 s on 16 vCPUs (AMD EPYC).", "r²SCAN+rVV10 single point (78 atoms, 48 k-points): 52 s on 16 vCPUs (AMD EPYC).", "Together these used 22 vCPU-minutes."]}}